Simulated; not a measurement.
{"formula": "GeO2", "space_group": "P3_121", "property": "relaxed structure and ground state", "method": {"name": "vdW-DF3-opt2", "program": "VASP 6.6.1", "in_general": "The crystal is relaxed with density functional theory in VASP, a plane-wave PAW code, using vdW-DF3-opt2, a nonlocal van der Waals functional, with spin. DFT starts from a learned potential's guess (PET-MAD or PET-OMat) where that lies near the starting structure, and from the starting structure too where the guess goes far. A few collinear magnetic orders are tried wherever a moment survives, and the relaxation keeps the starting symmetry unless such an order lowers it. All this is at 0 K, for perfectly ordered crystals, without zero-point energy, spin–orbit coupling or a Hubbard U. VASP gives the energies, forces and stresses, and our own optimiser moves the atoms and the cell, with the stress corrected for the finite cutoff."}, "structure": {"cell": {"a": 4.958, "c": 5.701}, "sites": [["Ge", "3a", 0.4477, 0, "1/3"], ["O", "6c", 0.0815, 0.691, 0.4189]], "relaxed_in": "vdW-DF3-opt2", "starting_structure": "a measured one from the Crystallography Open Database", "before_relaxation": {"space_group": "P3_121", "cell": {"a": 4.989, "c": 5.653}, "sites": [["Ge", "3a", 0.4512, 0, "1/3"], ["O", "6c", 0.0952, 0.6978, 0.4238]]}}, "values": {"volume_Å3_per_atom": 13.49, "density_g_per_cm3": 4.29, "formation_energy_eV_per_atom": -1.715, "band_gap_eV": 3.24, "least_direct_gap_eV": 3.29, "magnetic_order": "none"}, "measured": ["Measured at 298 K: a = 4.989 Å and c = 5.653 Å (Lignie et al., Journal of Applied Crystallography, 2012; COD 2300365). The relaxed volume is 0.4% smaller. In the measured cell, the relaxed fractional coordinates put every atom within 0.07 Å of its measured place."], "notes_on_the_results": {"notes": ["Relaxed GeO₂: space group P3_121, 9 atoms in the primitive cell, 13.49 Å³ per atom, 4.29 g/cm³", "Neighbours: Ge has 4 O (2 at 1.76 and 2 at 1.77 Å) [GeO₄ tetrahedron, angles 105 to 114°]. O has 2 Ge at 1.76 and 1.77 Å (127° apart). The shortest Ge–Ge distance is 3.16 Å.", "Formation energy: −1.715 eV per atom, from Ge (space group Fd-3m) and O₂ molecules.", "Magnetism: no moments survive from a start with parallel spins.", "Band gap (vdW-DF3-opt2): 3.24 eV, indirect, from a point near k = (0.41, 0, 0.09) to Γ. The least direct gap is 3.29 eV, at Γ. Here k is in the reciprocal axes of the conventional cell."]}, "run_times": {"this_calculation": ["VASP, vdW-DF3-opt2 single point, 2 runs (9 atoms): 34 s (4×4×4 k-mesh, spin-polarised, light settings) and 43 s (180 k-points) on 16 vCPUs (AMD EPYC).", "The learned potential PET-OMat, finite-difference Hessian to precondition DFT's relaxation (9 atoms): 11 s on 4 vCPUs (AMD EPYC).", "VASP, vdW-DF3-opt2 relaxation (9 atoms, 4×4×4 k-mesh, 4 steps): 90 s on 16 vCPUs (AMD EPYC).", "VASP, vdW-DF3-opt2 single point with band energies (9 atoms, 100 k-points, bands at 97 k-points): 57 s on 16 vCPUs (AMD EPYC).", "Together these used 60 vCPU-minutes."]}}